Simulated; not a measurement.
{"formula": "Mg3Bi2", "space_group": "P-3m1", "property": "the elastic constants, and the bulk, shear and Young's moduli", "method": {"name": "small strains, starting from the crystal as relaxed in r²SCAN+D4", "program": "our DFT code", "run_in": "r²SCAN+D4", "as_run": ["Our DFT code strained the relaxed crystal, in r²SCAN+D4."], "in_general": "The cell is strained slightly along each independent direction, its atoms are relaxed, and the elastic constants are read from the stresses, in the ground state's own method and magnetic order. The moduli are Hill's means for a dense polycrystal at 0 K. They say how a perfect crystal gives at first, and nothing of when it yields or breaks. Our DFT code, VASP or ABINIT gives the forces and stresses, and our own scripts fit the constants to them. Outside our DFT code they also relax the atoms, and they correct VASP's stress for its cutoff."}, "notes": ["Our DFT code strained the relaxed crystal, in r²SCAN+D4."], "structure": {"cell": {"a": 4.646, "c": 7.373}, "sites": [["Mg", "1a", 0, 0, 0], ["Mg", "2d", "1/3", "2/3", 0.3711], ["Bi", "2d", "1/3", "2/3", 0.7768]], "relaxed_in": "r²SCAN+D4", "starting_structure": "a calculated one from the Materials Project"}, "values": {"bulk_modulus_in_GPa": 42, "shear_modulus_in_GPa": 18, "Young's_modulus_in_GPa": 48}, "notes_on_the_results": {"notes": ["Elastic constants in GPa (atoms relaxed under strains of about 1%, x along a and y in the plane of a and b): C₁₁ = 72.3, C₁₂ = 36.1, C₁₃ = 20.7, C₃₃ = 79.9, C₄₄ = 15.7, C₁₄ = −5.6.", "A polycrystal, by Hill's mean: bulk modulus 42.1 GPa, shear modulus 18.2 GPa, Young's modulus 47.8 GPa, Poisson's ratio 0.31.", "A scan of these strained cells with the program dftd4 found no sharp step in D4."]}, "run_times": {"this_calculation": ["Our DFT code, r²SCAN+D4 relaxation in a fixed cell for the elastic constants, 5 runs (5 atoms, 2,025 k-points): from 5 s (1 step) to 55 s (3 steps) on 16 vCPUs, summing to 2.5 min.", "dftd4, D4 dispersion coefficients under strain (5 atoms): 1 s on 4 vCPUs (AMD EPYC).", "Together these used 39 vCPU-minutes."]}}